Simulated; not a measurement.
{"formula": "Zn(NO3)2", "space_group": "Pa-3", "property": "Bader charges", "method": {"name": "r²SCAN, with Bader's analysis of the density", "program": "our DFT code", "known_error": "In our tests on over 100 crystals, our DFT code's and VASP's mean charges of an element differed by 0.01 e in the median, and by about 0.3 e at most, in perchlorates, where our DFT code's match a calculation with all the electrons."}, "notes": ["A Bader charge is not an oxidation state: in a salt it's usually smaller, and in an alloy it also counts how the atoms share the space.", "Our own script averages the atoms' charges, and gives any maximum of the density on a bond between two like atoms of a non-metal or metalloid to those atoms.", "The remaining notes are on the crystal's structure and ground state.", "The gap in r²SCAN is typically 20 to 30% too narrow, by our tests."], "caution": "The crystal's structure or ground state is in some doubt; see the notes after the results.", "values": {"mean_charges_e": {"Zn": 1.47, "N": 0.93, "O": -0.55}, "mean_basin_volumes_Å3": {"Zn": 9.4, "N": 5.7, "O": 13.4}}, "structure": {"cell": {"a": 7.483}, "sites": [["Zn", "4a", 0, 0, 0], ["N", "8c", 0.3232, 0.3232, 0.3232], ["O", "24d", 0.0561, 0.7081, 0.3173]], "relaxed_in": "r²SCAN", "starting_structure": "a calculated one from the Materials Project"}, "ground_state": {"method": "r²SCAN", "program": "our DFT code", "energy_above_hull_meV_per_atom": 6, "magnetic_order": "none"}, "notes_on_the_results": {"notes": ["The basins leave out 4% of the cell, where the density is under 0.001 electrons per bohr³.", "The remaining notes are on the crystal's structure and ground state.", "The crystal lies 6 meV per atom above another structure of this formula, one built by analogy with a form of CoN₂O₆, in space group R-3."]}, "run_times": {"this_property": ["Our DFT code, r²SCAN single point with Bader charges (36 atoms, 5×5×5 k-mesh): 10 s on 16 vCPUs (AMD EPYC)."]}}